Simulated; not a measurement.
{"fragment": "RuH2(PF3)3", "formula": "RuP3H2F9", "face": "Ru(0001)", "about": "Part of a network of reactions for the thermal atomic layer deposition of Ru on itself. The slab was cut from the crystal at rev-vdW-DF2's lattice (a = 2.711, c = 4.276 Å), and is 6.4 Å thick, with its lowest 50% of atoms held. In rev-vdW-DF2's tests of this slab with Cl, CO and an adatom, a finer k-mesh than the energies' moved an energy of adsorption by up to 0.01 eV (0.5%), a wider cell (where the site was the same) by 0.01 eV (0.6%), and more held layers by 0.07 eV (3.3%), where the percentages are of those energies' mean size.", "method": "Plane-wave PAW DFT. rev-vdW-DF2 made the structures and vibrations, from starts that learned potentials proposed, and r²SCAN+rVV10, optB88-vdW and RPBE are single points on those structures. optB88-vdW is close kin to rev-vdW-DF2, so their agreement shows little, and RPBE has no dispersion, so it binds large fragments too weakly. A star marks what is adsorbed. Each fragment is alone in its cell on a clean face, where a film that grows is crowded and rough. Energies are electronic, with no zero-point energy unless they say so. The slab is Ru100, with its lowest 50 atoms held, in a cell of 1.59 nm² by 25 Å, with a dipole correction. Its k-mesh is 2×2 shifted for structures and 3×3 shifted for energies, which are extrapolated from a Gaussian smearing of 0.2 eV. Each energy had a search for lower electronic states. rev-vdW-DF2's also tested for a magnet, and the other methods have spin only where it found one. Free molecules and solids were relaxed in rev-vdW-DF2 too, in cells and meshes of their own, and each method has one cutoff for them and the slab. Atoms count as bonded within 1.22 times the sum of their covalent radii plus 0.1 Å, and hollows of different stacking aren't told apart. Wavenumbers are with the slab held still, so by the reduced mass the stretch of a bond to one of its atoms is too low, by up to about half where that atom is much the lighter.", "search": "The learned potential PET-MAD relaxed 112 starts, which were made by docking it at random sites. It then tried 96 changes to the lowest. Another learned potential relaxed 144 more starts. DFT relaxed 4 of the proposed structures.", "known_errors": ["Against 9 binding energies of H, O and small molecules on Ru, Rh and Ir, derived from measurements, the mean absolute error was 0.33 eV (29% of the mean size) in rev-vdW-DF2, 0.49 (43%) in r²SCAN+rVV10, 0.33 (29%) in optB88-vdW and 0.29 (25%) in RPBE. In rev-vdW-DF2, all of them were too strong. RPBE's error is mostly that of NH₃ and two alkanes, which it binds too weakly or not at all. In rev-vdW-DF2, 7 differences between them of over 0.2 eV (0.61 on average) were 25% off, and 100% had the right sign. So rev-vdW-DF2 missed our pass mark (0.2 eV and 25%, with differences under 50% off and 85% right in sign). Trends between faces are barely tested. No measured case had a halogen, a precursor or a large ligand, or was on Mo or a compound.", "In all 26 whole reactions that were checked against tabulated enthalpies (of metal halides, carbonyls and RuO₄), all four methods put the way from the gaseous precursor to the film too far uphill, by a mean 1.6 to 1.9 eV a molecule (47% to 57% of the mean size). Their spread doesn't show this error, and how it's shared among the steps is unknown.", "A random 75 early fragments were searched again, about three times as hard and from another seed. In rev-vdW-DF2 that found a state over 0.1 eV lower (3% of a mean formation energy) in 6 of them, by at most 0.8 eV. The larger ones among them had had about 50 to 65 starts on PET-MAD, where later ones have 112."], "first_starts_that_became_something_else_on_PET-MAD": {"RuH2(PF2)(PF3)2* + F*": 25, "RuH2(PF2)2(PF3)* + 2 F*": 14, "RuH2(PF2)2F(PF3)* + F*": 5, "RuH(PF2)(PF3)2* + F* + H*": 4, "others": 24}, "formation_energy_eV": {"reaction": "Ru(solid) + 9 HF(g) + 3 PH3(g) → RuH2(PF3)3* + 8 H2(g)", "rev-vdW-DF2": -8.42, "r²SCAN+rVV10": -9.72, "optB88-vdW": -8.81, "RPBE": -5.47, "range": "4.25 eV, 52% of their mean size (1.30 eV without RPBE)", "signs": "agree"}, "in_rev-vdW-DF2": {"bonded": "Ru to 3 Ru; H to 2 Ru (×2)", "bonds_to_the_slab_Å": {"Ru1–Ru(s)": [2.75, 2.75, 2.89], "H14–Ru(s)": [1.94, 1.97], "H15–Ru(s)": [1.94, 1.98]}, "own_bonds_Å": {"Ru1–P3": 2.21, "F2–P3": 1.58, "P3–F4": 1.57, "P3–F5": 1.58, "Ru1–P7": 2.21, "F6–P7": 1.58, "P7–F8": 1.58, "P7–F9": 1.58, "Ru1–P11": 2.21, "F10–P11": 1.58, "P11–F12": 1.58, "P11–F13": 1.58, "Ru1–H14": 1.94, "Ru1–H15": 1.94}, "bader_charge_e": -0.51, "bader_charges_e": {"Ru1": 0.03, "F2": -0.8, "P3": 2.41, "F4": -0.79, "F5": -0.8, "F6": -0.79, "P7": 2.37, "F8": -0.81, "F9": -0.81, "F10": -0.81, "P11": 2.37, "F12": -0.79, "F13": -0.81}, "work_function_eV": {"clean": 5.29, "with_it": 5.41}, "d_band_centre_of_the_bonded_atoms_when_clean_eV": -1.46, "largest_move_of_a_slab_atom_Å": 0.05, "wavenumbers_cm-1": "20 25 29 32 41 42 57 63 66 68 72 121 178 189 191 198 201 209 282 283 307 332 338 352 364 367 374 486 488 500 682 707 784 787 801 801 805 811 814 821 830 840 869 942 967", "poses_and_their_eV_above_it_on_the_structures_mesh": [["Ru to 3 Ru; H to 2 Ru (×2)", 0.0], ["Ru to 3 Ru; H to 1 Ru (×2)", 0.04]], "structure_Å": "Ru1 0.00 0.00 2.30; F2 -1.81 -2.40 3.62; P3 -1.50 -0.85 3.69; F4 -1.30 -0.74 5.24; F5 -2.99 -0.33 3.62; F6 0.19 1.92 4.90; P7 0.13 1.95 3.32; F8 -1.04 3.01 3.20; F9 1.35 2.93 3.12; F10 2.07 -2.43 3.20; P11 1.74 -0.88 3.33; F12 1.74 -0.82 4.91; F13 3.21 -0.32 3.13; H14 -1.46 0.65 1.21; H15 -0.17 -1.59 1.21; Ru(s) -1.55 -0.90 0.03; Ru(s) 1.23 -0.89 0.01; Ru(s) -0.15 1.51 0.01"}, "doubts": ["Some of these results are doubtful; see the notes after them."], "notes_on_the_results": {"doubts": ["In DFT 1 of its 4 starts didn't stay whole, and the lowest of those became RuH(PF2)(PF3)2* + F* + H*, so this minimum may be a high and short-lived one, whose energy is no guide to how strongly the face binds it."]}, "run_times": ["a search for a fragment's poses with the learned potential PET-MAD (115 atoms): 1,522 s on 16 vCPUs (AMD EPYC).", "relaxations with a learned potential, and not DFT (115 atoms): 16 s on one shared H100.", "rev-vdW-DF2 relaxation of a slab, 5 runs (100 to 115 atoms): 82 to 656 s each on 16 vCPUs (AMD EPYC, Intel Xeon).", "rev-vdW-DF2 single point on a slab, with a search for lower electronic states, 3 runs (100 to 115 atoms): 47 to 1,178 s each on 16 vCPUs (AMD EPYC).", "r²SCAN+rVV10 single point on a slab, with a search for lower electronic states, 2 runs (100 to 115 atoms): 266 to 595 s each on 16 vCPUs (AMD EPYC).", "optB88-vdW single point on a slab, with a search for lower electronic states, 2 runs (100 to 115 atoms): 78 to 197 s each on 16 vCPUs (AMD EPYC).", "RPBE single point on a slab, with a search for lower electronic states, 2 runs (100 to 115 atoms): 54 to 111 s each on 16 vCPUs (AMD EPYC).", "rev-vdW-DF2 force constants of an adsorbate by finite differences in the DFT code, 3 runs (115 atoms): 1,008 to 1,424 s each on 16 vCPUs (AMD EPYC)."]}